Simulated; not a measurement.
{"formula": "MgMoTeO6", "space_group": "P2_12_12", "property": "point defect", "of": {"defect": "O vacancy", "site": ["O", "4c", 0.1492, 0.2831, 0.5721]}, "method": {"name": "r²SCAN+rVV10 supercell at one k-point, searched from several starting structures in PBEsol, corrected for its size, and set against HSE06's band edges", "program": "VASP 6.6.1, with our DFT code for the band edges and the permittivity, and pydefect 0.10.1 for the correction", "known_error": "Seven anion vacancies' levels were 0.6 eV from measured ones on average; formation energies were 0.5 eV off for Schottky and Frenkel pairs, nearly all in halides, and a like calculation of neutral oxygen vacancies was 0.8 eV off."}, "notes": ["Only the nearest neighbours are listed, so longer bonds may be left out. In such a compound of Mo, HSE06's gap may be too wide as well as too narrow, and the levels' depths err with it. The edges' error also passes into the formation energies of charged states, and of those with a shallow or localised carrier.", "The remaining notes are on the crystal's structure and ground state.", "In a wide-gap oxide of Ti, V, Nb, Ta, Mo or W, the gap in r²SCAN+rVV10 is typically 0 to 15% below the measured edge of absorption, by our tests."], "caution": "Some of these results are doubtful; see the notes after them.", "values": {"host_band_gap_eV": 4.19, "stable_charges": [2, 1, -2], "further_charges_may_be_stable": true, "transition_levels": [{"charges": "+2/+1", "above_valence_band_eV": 2.73, "below_conduction_band_eV": 1.46}, {"charges": "+1/-2", "above_valence_band_eV": 3.34, "below_conduction_band_eV": 0.85}], "formation_energy_with_fermi_level_at_valence_band_top_eV": {"+2": -2.92, "+1": -0.19, "0": 3.25, "-1": 6.8, "-2": 9.83}, "formation_energy_with_fermi_level_in_mid_gap_eV": 1.27, "growth_for_these_energies": {"favours_the_defect": "most", "chemical_potentials_from_elements_at_0_K_eV": {"O": -1.68}, "in_equilibrium_with": ["the phases into which the crystal would decompose, in its place", "elemental Te", "solid TeO₂ from the Materials Project"]}, "opposite_growth": {"chemical_potentials_from_elements_at_0_K_eV": {"O": -1.1}, "in_equilibrium_with": ["the phases into which the crystal would decompose, in its place", "O₂ gas at 1000 K and 1 bar"], "adds_to_formation_energy_eV": 0.58}, "unpaired_electrons": {"+2": 0, "+1": 1, "-2": 0}, "capture_of_a_carrier": {"charge_before": 1, "captures": "hole", "zero_phonon_line_eV": 2.74, "relaxation_energy_eV": 1.11, "mean_phonon_energy_meV": 70, "huang_rhys_factor": 15.9, "classical_barrier_to_nonradiative_capture_eV": 0.59, "emission_peak_if_radiative_eV": 1.63, "emission_width_at_300_K_eV": 0.7}}, "structure": {"cell": {"a": 5.02, "b": 5.255, "c": 8.816}, "sites": [["Mg", "2a", 0, 0, 0.0317], ["Mo", "2b", 0, 0.5, 0.6889], ["Te", "2b", 0, 0.5, 0.2465], ["O", "4c", 0.1492, 0.2831, 0.5721], ["O", "4c", 0.2233, 0.671, 0.1065], ["O", "4c", 0.2346, 0.1733, 0.2068]], "relaxed_in": "r²SCAN+rVV10", "starting_structure": "a measured one from the Crystallography Open Database"}, "ground_state": {"method": "r²SCAN+rVV10", "program": "our DFT code", "energy_above_hull_meV_per_atom": 11, "magnetic_order": "none"}, "notes_on_the_results": {"notes": ["Charges from +2 to −2 were calculated, in a supercell of 72 atoms whose images lie 10.3 Å apart. There, at one mean-value k-point, away from Γ, VASP relaxed eleven defect structures with PBEsol, and then, with r²SCAN+rVV10, the best at each charge that the defect held. A relaxation stops, often at its first step in the second functional, once it is predicted to gain under 4 meV more in the first or 8 meV in the second, and that gain is counted. One that runs out of steps may have up to 50 meV left. The size correction (after Kumagai and Oba) uses a static permittivity of 6 to 21 by axis. Of three sites it is on the one that is lowest at a charge of +2, by 0.06 and 0.63 eV in PBEsol. Its other charges were started only there, and on another site its levels may differ.", "Aligned by the mean electrostatic potential, HSE06's valence-band top lies 0.55 eV below r²SCAN+rVV10's, and its conduction-band bottom 0.33 eV above r²SCAN+rVV10's, whose gap is 3.31 eV with the supercell's settings. These values leave out spin–orbit coupling, which narrows the ground state's gap by 0.03 eV. Unless it is said below, a deep level stays put while those edges move, so its depth changes by that edge's shift.", "The level (+1/−2) takes more than one electron at once (negative U), and there the charge 0 lies 0.10 eV higher and −1 lies 0.31 eV higher.", "At a charge of +2, its nearest Mo (at first 1.71 Å away) moves about 0.85 Å outwards. At a charge of +1, with one unpaired electron and 81% of the atoms' spin on one Mo, its nearest Mo (at first 1.71 Å away) moves about 0.85 Å outwards. At a charge of −2, one Te atom nearby moves 1.2 Å towards the site, and then has 1 O at 1.99 Å.", "At a charge of 0 it or the atoms near it can rearrange, but the best such structure that was found misses being stable by 0.10 eV where it comes nearest: its nearest Mo (at first 1.71 Å away) moves about 0.05 Å inwards.", "These energies put the crystal 11 meV per atom above its competing phases of other formulas, which is within the functional's error, so it is taken as level with them, which narrows the chemical potentials' range or fixes them.", "At a charge of +1 the defect can capture a hole from the valence-band top, which frees 2.74 eV. The atoms then move, by 4.1 amu^½ Å in mass-weighted distance, and give 1.11 eV to phonons, so the emission peaks at 1.63 eV. Of that relaxation, 0.29 eV is the correction for the cell's size, mostly for the ions' polarisation beyond it. The motion and its forces are only those within the cell. By the forces that set off that motion, the phonons' mean energy is 70 meV, and so the Huang–Rhys factor is 16. That makes the band 0.66 eV wide at half its height in the cold, and 0.70 eV at 300 K. The two states' parabolas cross 0.59 eV up, which is the classical barrier to capture without light. Any error in HSE06's gap passes into these energies. Stiff modes rule the phonons' mean energy, so the Huang–Rhys factor is a lower bound. The hole is taken from its band's edge, though by this method it first traps itself in this crystal, by 0.55 eV, which would lower the zero-phonon line by as much. In our tests in GaN, this method's emission peaks were 0.15 to 0.9 eV too low.", "O₂ is taken as no richer than at 1000 K and 1 bar, and all else is at 0 K. With the Fermi level less than 1.46 eV above the valence-band top its energy is below zero, so it would form until it had pushed the Fermi level back."]}, "run_times": {"this_property": ["Our DFT code, r²SCAN single point, 2 runs (18 atoms): 19 s (48 k-points) and 27 s (150 k-points) on 4 vCPUs (AMD EPYC).", "Our DFT code, r²SCAN single point with band energies (18 atoms, 48 k-points, bands at 72 k-points): 12 s on 16 vCPUs (AMD EPYC).", "Our DFT code, r²SCAN single point with band energies, 3 runs (18 atoms): from 19 s (48 k-points, bands at 27 k-points) to 22 s (72 k-points, bands at 4 k-points) on 4 vCPUs (AMD EPYC), summing to 63 s.", "Our DFT code, HSE06 single point with band energies (18 atoms, 24 k-points, bands at 6 k-points): 81 s on 16 vCPUs (AMD EPYC).", "Our DFT code, r²SCAN DFPT Γ-point phonons, permittivity and Born charges with their ground state (18 atoms, 48 k-points, further k-points of its own for the field's response): 58 s on 16 vCPUs (AMD EPYC).", "pydefect, finite-size charge corrections, 16 runs: 2 to 3 s each on 4 vCPUs, summing to 38 s.", "Its runs, timed or not, include those on the perfect crystal, and any on an element, but not those behind its hull of competing phases."]}}